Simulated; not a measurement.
{"formula": "Ba2Pd3ZnGe4", "space_group": "P-4m2", "property": "orbital make-up of the electronic states", "method": {"name": "r²SCAN, with Löwdin's projections of the states", "program": "our DFT code", "known_error": "In our tests on 61 crystals, our DFT code and VASP agreed within 0.05 eV on a centre and 1 point on a share nine times in ten, but another choice of orbitals often changes a share by 10 to 60% of itself, and typically moves a centre by 0.1 eV, or by 0.3 for an early metal's d and 0.7 for a metal's p."}, "notes": ["Our DFT code projects the states on free atoms' orbitals, made orthogonal by Löwdin's method, and our own script averages over energy, so counts and shares are approximate.", "A shell's centre is the mean energy of the middle 80% of its filled states, over all its element's atoms, and its marks are the means around their 10% and 90% points. Its count includes its share of the bonds, so a formally empty shell has one too.", "In our tests against measurement (in arXiv:1505.05245 and arXiv:2007.11150), r²SCAN put the d states of Zn and Cd 1.6 to 3.2 eV too high.", "Energies are from the Fermi level, and states are counted down to −12 eV, or −17 for Ba 5p, Zn 3d, Ge 4s and Ge 4p. A shell may have gaps between its marks, so its centre is a mean and needn't be a level. Weight in a distant band can pull a mark far out, and the centre too.", "Densities of states are of both spins, and are converged to about 5%, except beside narrow peaks and in dips. Those at the Fermi level are averaged over about 0.1 eV, so beside a steep edge they take in its tail.", "The rest of the states lies in shells that aren't named, such as most elements' outer s, or in no orbital, as between the atoms. Most metals' empty p shells aren't projected on, so their neighbours' counts and shares take in part of that weight.", "The empty d shell of Ba is projected on for the shares, and not for the counts.", "The d shell of Ba is wide enough to take in part of the neighbours' states, so its weight at the Fermi level can be too high.", "These states are calculated without spin–orbit coupling, which would split Ba 5p."], "structure": {"cell": {"a": 4.499, "c": 10.459}, "sites": [["Ba", "2g", 0, 0.5, 0.2507], ["Pd", "1a", 0, 0, 0], ["Pd", "2g", 0, 0.5, 0.6198], ["Zn", "1b", 0.5, 0.5, 0], ["Ge", "1c", 0.5, 0.5, 0.5], ["Ge", "1d", 0, 0, 0.5], ["Ge", "2g", 0, 0.5, 0.8739]], "relaxed_in": "r²SCAN", "starting_structure": "a calculated one from the Alexandria database"}, "values": {"filled_shells": {"Ba 5p": {"electrons_per_atom": 6.0, "centre_eV": -13.16, "lower_mark_eV": -13.4, "upper_mark_eV": -11.7}, "Pd 4d": {"electrons_per_atom": 9.3, "centre_eV": -3.26, "lower_mark_eV": -4.6, "upper_mark_eV": -1.8}, "Zn 3d": {"electrons_per_atom": 10.0, "centre_eV": -7.35, "lower_mark_eV": -7.7, "upper_mark_eV": -7.1}, "Ge 4s": {"electrons_per_atom": 1.6, "centre_eV": -8.32, "lower_mark_eV": -9.9, "upper_mark_eV": -2.7}, "Ge 4p": {"electrons_per_atom": 3.2, "centre_eV": -2.61, "lower_mark_eV": -6.0, "upper_mark_eV": -0.4}}, "states_at_the_fermi_level_per_eV_per_atom": 0.49, "mean_states_per_eV_per_atom_in_ranges_from_the_fermi_level": {"−1.5 to 0 eV": 0.54, "−0.3 to 0 eV": 0.52, "0 to 0.3 eV": 0.46, "0 to 1.5 eV": 0.37}, "shares_at_the_fermi_level_percent": {"Ge 4p": 51, "Ba 5d": 20, "Pd 4d": 18, "Ge 4s": 4, "the rest": 7}, "states_at_the_fermi_level_per_eV_per_atom_of_its_element": {"Ba 5d": 0.49, "Pd 4d": 0.29, "Zn 3d": 0.016, "Ge 4s": 0.05, "Ge 4p": 0.62}}, "ground_state": {"method": "r²SCAN", "program": "our DFT code", "energy_above_hull_meV_per_atom": 61, "magnetic_order": "none"}, "notes_on_the_results": {"notes": ["Within 1.5 eV of the Fermi level the density of states, per eV and atom and averaged over about 0.1 eV, is highest (0.62) at −0.45 eV. Within 1.5 eV of the Fermi level it is lowest (0.21) at the upper end of that range."]}, "run_times": {"this_property": ["Our DFT code, r²SCAN single point with density of states, 2 runs (10 atoms, 256 k-points, 1,575-point k-mesh for the density of states): 28 to 31 s each on 16 vCPUs (AMD EPYC).", "Of these, the runs added for the analysis of the shells (methods run: r²SCAN) used 8.3 vCPU-minutes.", "Of these, the runs added for the analysis of the Fermi level (methods run: r²SCAN) used 7.5 vCPU-minutes.", "A calculation may also rest on runs that weren't added for it."]}}